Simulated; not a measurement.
{"formula": "Mg3HgTe4", "space_group": "P-43m", "property": "point defect", "of": {"defect": "Ni on Mg's site"}, "method": {"name": "HSE06 supercell at one k-point, with the atoms held where r²SCAN+rVV10 left them after a search in PBEsol, and corrected for its size", "program": "VASP 6.6.1, with our DFT code for the band gap and the permittivities, and pydefect 0.10.1 for the correction", "known_error": "Twelve levels of V to Ni in five semiconductors, none an oxide or halide, lay 0.2 eV too near the valence band on average and up to 0.75."}, "notes": ["Charges from +4 to −2 were calculated, in a supercell of 48 atoms whose images lie 11.2 Å apart. There, at one mean-value k-point, away from Γ, VASP relaxed 31 defect structures with PBEsol, and then, with r²SCAN+rVV10, the best at each charge that the defect held. A relaxation stops, often at its first step in the second functional, once it is predicted to gain under 4 meV more in the first or 8 meV in the second, and that gain is counted. One that runs out of steps may have up to 50 meV left. The size correction (after Kumagai and Oba) uses a static permittivity of 10.0.", "Where Ni has a partly filled d or f shell, its levels are less sure, since its structures and spins come from semilocal functionals, and a hybrid too can misplace such a shell.", "An electron that might trap itself beside it wasn't sought. Only the nearest neighbours are listed, so longer bonds may be left out.", "The remaining notes are on the crystal's structure and ground state.", "The gap in r²SCAN+rVV10 is typically 20 to 30% too narrow, by our tests.", "With spin–orbit coupling a gap in r²SCAN+rVV10 is usually too narrow, so it needn't be nearer the real one than the gap without."], "caution": "Some of these results are doubtful; see the notes after them.", "values": {"host_band_gap_eV": 1.99, "stable_charges": [0, -1], "transition_levels": [{"charges": "0/-1", "above_valence_band_eV": 1.49, "below_conduction_band_eV": 0.5}]}, "structure": {"cell": {"a": 6.459}, "sites": [["Mg", "3c", 0, 0.5, 0.5], ["Hg", "1a", 0, 0, 0], ["Te", "4e", 0.2538, 0.2538, 0.2538]], "relaxed_in": "r²SCAN+rVV10", "starting_structure": "a calculated one, made by putting other elements into a structure from the Materials Project or the Crystallography Open Database and relaxing it with the learned potential PET-OMat"}, "ground_state": {"method": "r²SCAN+rVV10", "program": "our DFT code", "energy_above_hull_meV_per_atom": 10, "magnetic_order": "none"}, "notes_on_the_results": {"notes": ["VASP then ran HSE06 on five of the defect's structures and on the perfect cell, with the atoms held. Those are the states that were stable in r²SCAN or might become so, with any other spin that lay lowest in PBEsol but that neither of the two could hold, and the hybrid hasn't tested any other charge. The valence-band top is the perfect cell's highest level, moved by r²SCAN's step from its k-point to the true top, and the gap of 2.0 eV is HSE06's by our DFT code. These values leave out spin–orbit coupling, which narrows the ground state's gap by 0.24 eV.", "As the Fermi level rises through the gap, the defect's charge goes from 0 to −1. (0/−1) lies 1.49 eV above the valence-band top and 0.50 eV below the conduction-band bottom. No positive state was found to be stable in the gap (though the crossing (+1/0) lies only 0.18 eV inside the valence band).", "Counting from the valence-band top, the study from r²SCAN+rVV10's energies, in the same gap, has (+1/0) at 0.27 eV; (0/−1) at 1.55 eV.", "At a charge of 0, with two unpaired electrons and 87% of the atoms' spin on one Ni, it has 4 Te at 2.57 to 2.60 Å, where Mg had 4 Te at 2.78 Å. At a charge of −1, with one unpaired electron and 97% of the atoms' spin on one Ni, it has 4 Te at 2.56 Å, where Mg had 4 Te at 2.78 Å.", "At a charge of +3, HSE06 leaves a force of 1.1 eV/Å, net of any in the perfect cell, on an atom of a localised state that misses being stable by 0.43 eV, so that state might gain up to some tenths of an eV by relaxing."]}, "run_times": {"this_property": ["Our DFT code, r²SCAN single point, 2 runs (8 atoms): 6 s (128 k-points) and 9 s (32 k-points) on 4 vCPUs (AMD EPYC).", "Our DFT code, r²SCAN single point with band energies, 3 runs (8 atoms): from 5 s (32 k-points, bands at 4 k-points) to 6 s (5×5×5 k-mesh, bands at 4 k-points) on 4 vCPUs, summing to 17 s.", "Our DFT code, HSE06 single point (8 atoms, 32 k-points): 12 s on 16 vCPUs (AMD EPYC).", "Our DFT code, r²SCAN DFPT Γ-point phonons, permittivity and Born charges with their ground state (8 atoms, 54 k-points, further k-points of its own for the field's response): 3.1 min on 4 vCPUs (Intel Xeon Platinum 8488C).", "pydefect, finite-size charge corrections, 37 runs: 2 to 3 s each on 4 vCPUs (AMD EPYC), summing to 97 s.", "Its runs, timed or not, include those on the perfect crystal, and the semilocal search for the defect's structures."]}}